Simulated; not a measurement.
{"formula": "RuSb2", "space_group": "Pnnm", "property": "sound speeds, the Debye temperature, and rough estimates of the thermal conductivity", "method": {"name": "Christoffel's equation for sound, starting from the crystal as relaxed in r²SCAN", "program": "dft", "run_in": "r²SCAN", "by_quantity": ["Debye temperature, longitudinal speed of sound, transverse speed of sound: r²SCAN, from the elastic constants"], "in_general": "The elastic constants, from strained cells in the ground state's own method, give the speeds and the Debye temperature. Cahill's model gives the conductivity of a glass, and Slack's formula a rough one for the crystal, with no scattering calculated and the anharmonicity guessed from Poisson's ratio. In our test on 51 measured crystals, with r²SCAN's elastic constants, Slack's was typically off by a factor of 2.6, either way. The ground state's own program gives the stresses. Our own scripts fit the elastic constants to them, and apply the published formulas."}, "structure": {"cell": {"a": 5.979, "b": 6.714, "c": 3.214}, "sites": [["Ru", "2a", 0, 0, 0], ["Sb", "4g", 0.1825, 0.3588, 0]], "relaxed_in": "r²SCAN", "starting_structure": "a measured one from the Crystallography Open Database"}, "values": {"longitudinal_sound_speed_of_a_polycrystal_in_km/s": 5.24, "shear_sound_speed_of_a_polycrystal_in_km/s": 3.15, "Debye_mean_of_the_sound_speeds_in_km/s": 3.45, "highest_sound_speed_in_any_direction_in_km/s": 5.88, "lowest_sound_speed_in_any_direction_in_km/s": 2.45, "acoustic_impedance_of_a_polycrystal_in_MRayl": 46.5, "Debye_temperature_from_the_elastic_constants_in_K": 370, "least_lattice_thermal_conductivity_at_300_K_by_Cahill's_model_in_W/(m_K)": 0.76, "lattice_thermal_conductivity_at_300_K_by_Slack's_formula_in_W/(m_K)": 29.2}, "notes_on_the_results": {"notes": ["Sound, from the elastic constants by the DFT code's r²SCAN: in a polycrystal 5.24 km/s lengthwise and 3.15 in shear, from a bulk modulus of 126 GPa, a shear modulus of 88.2 GPa and a density of 8.87 g/cm³. Its acoustic impedance is 46.5 MRayl.", "The three waves' speeds in km/s are 5.32, 3.73 and 3.39 along a; 5.77, 3.73 and 2.45 along b; 4.83, 3.39 and 2.45 along c. Over all directions they range from 2.45 to 5.88.", "Debye temperature: 370 K, from a mean speed of 3.45 km/s, which is over the single crystal's directions and weights the slowest waves most.", "Cahill's model gives 0.76 W/(m K) at 300 K for the conductivity that its lattice would have as a glass, which is roughly the least that it could have.", "Slack's formula gives 29 W/(m K) at 300 K, for 6 atoms in the primitive cell and a Grüneisen parameter of 1.35, which is only guessed from Poisson's ratio, 0.22. No scattering of phonons was calculated."]}, "run_times": {"this_calculation": ["r²SCAN relaxation in a fixed cell for the elastic constants, 6 runs (6 atoms, 2,520 k-points): from 74 s (4 steps) to 2.5 min (5 steps) on 16 vCPUs, summing to 11 min."]}}